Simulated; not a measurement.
{"what": "The least recoil energy that knocks Mo off a surface, as in sputtering and in the ion step of plasma atomic layer etching", "surface": "bare Mo(211)", "kick": "It's given to the Mo atom, along the outward normal.", "series": "Other records change the material, its ending, the modifier, its coverage, the kicked atoms or the angle.", "method": "Born–Oppenheimer molecular dynamics in plane-wave PAW DFT, with r²SCAN in VASP, a cutoff of 400 eV and no dipole correction. It has a shifted 2×2 mesh, Gaussian smearing of 0.2 eV, whose free energy it follows, and the PAW file Mo.", "search": "The kicked atoms are given one common velocity, and the rest start still, at 0 K. Velocity Verlet moves them on VASP's forces, with no thermostat and a time step that keeps each move under about 0.1 Å. As bonds stretch, the electrons are solved again from spin-polarised starts, and a lower state is taken. A trial near the threshold then goes back to about where that state became the lower. The energy that it still gains is added to the outward motion of the kicked atoms and their ligands. A trial ends once the leading atom has turned back, or has come clear, with whatever it carries, by 2.5 Å more than the covalent radii's sum and at least 4 Å, or by 0.8 Å less once it's over the whole slab and pulled by under 0.2 eV/Å. One that does neither in 1.6 ps or 700 steps, or that nears the slab's next image, counts as not leaving. One that is clear counts as leaving if it has energy to spare. That is its kinetic energy along the normal, less the binding that remains and the numerical drift of the total energy, of which a hot molecule, or one with atoms that weren't kicked, is charged only its rise's share. The binding comes from the slab and the fragment calculated apart, each neutral and as it stands. Kicks are tried until one that takes it off and one that doesn't lie within 6%. That assumes that a stronger kick never does less, which can fail where the atom runs into others or can take them with it. Where that seemed likely, a weaker kick was tried too.", "limits": "This is one site and one direction, and counts only the first flight. What leaves is taken to be neutral, and the electrons stay in their lowest state that was found. Their total spin is free to change, which a real flight may be too quick for, and would then cost more. There are no vibrations, which would spread the threshold, and no spin–orbit coupling, which would lower it for a heavy open-shell atom. It isn't the ion energy at which sputtering begins, since an ion passes on only part of its energy, and that has to be turned outwards.", "check_against_measurements": "Three thresholds in r²SCAN were checked against electron-beam damage. A threshold's largest part is the energy to free an atom, which was checked by 24 elements' cohesive energies, without zero-point or spin–orbit terms. In r²SCAN those are a mean of 0.36 eV (6%) off, and the differences between elements 0.51 eV (25%), of which 94% have the right sign. The three thresholds meet the marks that were set beforehand, but those differences miss theirs, of 20%, so a comparison between elemental solids is rough. Mo's own cohesive energy is 5.70 eV, 16.5% under the measured one (Kittel, 2005).", "slab": "Mo₆₄, over 97 Å². The slab was cut from the bulk crystal, with 8 atomic layers. The lowest 3 are held at the bulk's places. Its lattice is r²SCAN+rVV10's, from our DFT code. Its free atoms were relaxed in r²SCAN in VASP, to a largest force of 0.02 eV/Å. The relaxation was local, and in this one cell, so it can miss a reconstruction of the real face.", "threshold_in_r²SCAN": {"eV": 8.89, "between_eV": [8.846, 9.333], "found": "where the spare energy vanishes, by interpolation", "the_Mo_leaves_just_above_it_as": "Mo", "ratio_to_the_frozen_removal_energy": 1.07}, "the_kicked_atoms": {"about": "In r²SCAN, before the kick. Bonds are judged by distance, up to 1.25 times the covalent radii's sum, but none is counted between a compound's cations, and only one for an H on a non-metal. Bader's charges scatter by about 0.1 e between like atoms.", "kicked_mass_Da": 96.0, "depth_of_the_Mo_under_the_highest_atom_Å": 1.05, "bonds_to_the_rest_Å": {"Mo–Mo": [2.62, 2.62, 2.69, 2.72, 2.73, 2.77, 2.77, 3.06, 3.06, 3.09, 3.09, 3.17]}, "Bader_charges_e": {"the_kicked_Mo": 0.05, "mean_of_the_atoms_that_hold_it": {"Mo": -0.01}}}, "frozen_removal_energy": {"about": "The energy to take the kicked atoms far away with every atom frozen, theirs and the slab's, as single points on the r²SCAN structure. The slab and the free atoms are each neutral, and each the lowest that a few starting spins led to. The other methods start from r²SCAN's electronic states, and only rVV10 has long-range dispersion. Nothing relaxes, so it's more than a desorption energy.", "eV": {"r²SCAN": 8.35, "r²SCAN+rVV10": 8.78, "PBEsol": 9.97, "RPBE": 7.93}, "the_methods": "agree that it costs energy", "spread_eV": 2.04, "spread_%_of_r²SCAN's": 24.5, "moments_in_r²SCAN_μB": {"free Mo": 6, "the slab that is left": 0.0}}, "trials_in_r²SCAN": [{"kick_eV": 8.846, "outcome": "Mo comes clear, but would fall back", "after_fs": 334, "steps_calculated": 78, "highest_rise_Å": 5.65, "kinetic_energy_along_the_normal_eV": 0.11, "binding_that_remains_eV": 0.15, "spare_eV": -0.04, "gained_by_changes_of_spin_state_eV": 0.01, "drift_of_the_total_energy_%_of_the_kick": 0.1}, {"kick_eV": 9.333, "outcome": "Mo leaves", "after_fs": 254, "steps_calculated": 67, "highest_rise_Å": 5.69, "kinetic_energy_along_the_normal_eV": 0.57, "binding_that_remains_eV": 0.15, "spare_eV": 0.43, "gained_by_changes_of_spin_state_eV": 0.01, "drift_of_the_total_energy_%_of_the_kick": -0.1}, {"kick_eV": 11.99, "outcome": "Mo leaves", "after_fs": 170, "steps_calculated": 66, "highest_rise_Å": 5.88, "kinetic_energy_along_the_normal_eV": 3.31, "binding_that_remains_eV": 0.13, "spare_eV": 3.18, "gained_by_changes_of_spin_state_eV": 0.01, "drift_of_the_total_energy_%_of_the_kick": 0.0}], "the_slowest_flight_that_left": {"about": "In r²SCAN, after the kick of 9.333 eV. The rise, the kinetic energy and the pull are along the normal, for the centre of mass of the kicked atoms with any ligands that hung on them, less any that have broken away. Their moment is that within the PAW spheres, which hold only part of it.", "columns": ["fs", "rise_Å", "kinetic_energy_eV", "the_cell's_potential_energy_eV", "pull_back_eV_per_Å", "moment_μB"], "rows": [[13.67, 0.58, 8.08, 1.24, 3.09, 0.0], [25.2, 1.02, 6.91, 2.35, 2.18, 0.0], [40.13, 1.56, 6.07, 3.1, 1.12, 1.47], [53.23, 2.01, 5.49, 3.67, 1.61, 2.14], [70.12, 2.54, 4.48, 4.69, 2.03, 3.18], [89.11, 3.08, 3.41, 5.73, 1.97, 3.82], [107.24, 3.52, 2.57, 6.47, 1.77, 4.13], [132.96, 4.05, 1.74, 7.27, 1.35, 4.34], [164.48, 4.58, 1.14, 7.83, 0.91, 4.45], [200.41, 5.07, 0.79, 8.19, 0.54, 4.51], [242.41, 5.56, 0.6, 8.32, 0.25, 4.55]], "hardest_pull_eV_per_Å": 3.12, "at_a_rise_of_Å": 0.49, "as_Mo_comes_clear": {"angle_from_the_normal_deg": 5, "kinetic_energy_of_its_sideways_motion_eV": 0.0, "kinetic_energy_of_the_slab_eV": 0.42, "largest_move_of_an_atom_of_the_slab_Å": 0.27}}, "least_energy_of_a_particle_that_could_give_the_kick": {"about": "By the kinematics of one elastic head-on collision, from the r²SCAN threshold. They hold only for one direct hit from behind the atom, as by an electron that has crossed a thin foil, and aren't thresholds for a plasma's ions.", "an_ion_eV": {"He": 57.8, "Ne": 15.5, "Ar": 10.7, "Kr": 8.93, "Xe": 9.11}, "an_electron_keV": 300.0}, "tests_of_the_method": {"The frozen removal energy in r²SCAN on a shifted 3×4 mesh": {"eV": 8.27, "difference_eV": -0.08, "difference_%": -1.0}}, "structure": {"about": "In Å, with atoms counted from 0.", "cell": [[10.891, 0.0, 0.0], [0.0, 8.893, 0.0], [0.0, 0.0, 23.0]], "symbols": ["Mo", "Mo", "Mo", "Mo", "Mo", "Mo", "Mo", "Mo", "Mo", "Mo", "Mo", "Mo", "Mo", "Mo", "Mo", "Mo", "Mo", "Mo", "Mo", "Mo", "Mo", "Mo", "Mo", "Mo", "Mo", "Mo", "Mo", "Mo", "Mo", "Mo", "Mo", "Mo", "Mo", "Mo", "Mo", "Mo", "Mo", "Mo", "Mo", "Mo", "Mo", "Mo", "Mo", "Mo", "Mo", "Mo", "Mo", "Mo", "Mo", "Mo", "Mo", "Mo", "Mo", "Mo", "Mo", "Mo", "Mo", "Mo", "Mo", "Mo", "Mo", "Mo", "Mo", "Mo"], "positions": [[9.984, 2.223, 2.0], [9.984, 6.67, 2.0], [1.815, 2.223, 2.0], [1.815, 6.67, 2.0], [4.538, 2.223, 2.0], [4.538, 6.67, 2.0], [7.261, 2.223, 2.0], [7.261, 6.67, 2.0], [9.076, 4.446, 3.284], [9.076, 0.0, 3.284], [0.908, 4.446, 3.284], [0.908, 0.0, 3.284], [3.63, 4.446, 3.284], [3.63, 0.0, 3.284], [6.353, 4.446, 3.284], [6.353, 0.0, 3.284], [8.168, 6.67, 4.567], [8.168, 2.223, 4.567], [0.0, 6.67, 4.567], [0.0, 2.223, 4.567], [2.723, 6.67, 4.567], [2.723, 2.223, 4.567], [5.446, 6.67, 4.567], [5.446, 2.223, 4.567], [7.293, 0.0, 5.792], [7.293, 4.446, 5.792], [10.017, 0.0, 5.792], [10.017, 4.446, 5.792], [1.847, 0.0, 5.792], [1.847, 4.446, 5.792], [4.571, 0.0, 5.792], [4.571, 4.446, 5.792], [6.387, 2.223, 7.167], [6.387, 6.67, 7.167], [9.11, 2.223, 7.167], [9.11, 6.67, 7.167], [0.942, 2.223, 7.167], [0.942, 6.67, 7.167], [3.665, 2.223, 7.167], [3.665, 6.67, 7.167], [5.527, 4.446, 8.417], [5.527, 0.0, 8.417], [8.249, 4.447, 8.414], [8.249, 0.0, 8.414], [0.081, 4.446, 8.417], [0.081, 0.0, 8.417], [2.803, 4.446, 8.414], [2.803, 0.0, 8.414], [4.511, 6.67, 9.717], [4.511, 2.223, 9.718], [7.237, 6.67, 9.717], [7.237, 2.223, 9.717], [9.956, 6.67, 9.718], [9.956, 2.223, 9.718], [1.791, 6.67, 9.717], [1.791, 2.223, 9.717], [3.601, 0.0, 10.77], [3.601, 4.447, 10.77], [6.324, 0.0, 10.772], [6.324, 4.447, 10.772], [9.047, 0.0, 10.77], [9.047, 4.447, 10.77], [0.879, 0.0, 10.772], [0.879, 4.447, 10.772]], "held_atoms": [0, 1, 2, 3, 4, 5, 6, 7, 8, 9, 10, 11, 12, 13, 14, 15, 16, 17, 18, 19, 20, 21, 22, 23], "kicked_atoms": [48], "direction_of_the_kick": [0, 0, 1], "moves_of_over_0.2_Å_by_the_end_of_the_trial_at_9.333_eV": {"Mo 48": [-0.26, 0.0, 5.69], "Mo 56": [0.0, -0.24, -0.13], "Mo 57": [0.0, 0.24, -0.13]}}, "run_times": ["r²SCAN relaxation in VASP (64 atoms): 1,473 s on 32 vCPUs (Intel Xeon).", "single point in VASP (r²SCAN), 7 runs (63 to 64 atoms): 303 to 1,258 s each on 32 vCPUs (AMD EPYC, Intel Xeon).", "single points of a free atom or molecule in VASP, in several spin states (r²SCAN) (1 atoms): 260 s on 16 vCPUs (AMD EPYC).", "a leg of a r²SCAN trajectory in VASP, 8 runs (64 atoms): 4,503 to 9,194 s each on 32 vCPUs (AMD EPYC, Intel Xeon).", "single points in VASP (r²SCAN, r²SCAN+rVV10, PBEsol, RPBE), 2 runs (63 to 64 atoms): 298 to 300 s each on 32 vCPUs (AMD EPYC, Intel Xeon).", "single points of a free atom or molecule in VASP, in several spin states (r²SCAN, r²SCAN+rVV10, PBEsol, RPBE) (1 atoms): 277 s on 16 vCPUs (AMD EPYC).", "r²SCAN single point in VASP, with Bader's charges by critic2 (64 atoms): 305 s on 32 vCPUs (AMD EPYC)."]}